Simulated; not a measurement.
{"formula": "SrMn3O(PO4)3", "space_group": "P2_1/m", "property": "refractive index and optical absorption", "method": {"name": "r²SCAN+U by independent particles, moved to HSE06's gap, without excitons, local fields, phonons or spin–orbit coupling", "program": "dft", "known_error": "We have no test on magnets, and in our tests on 54 other crystals with direct gaps over 1.2 eV, it missed the refractive index measured below the gap by 3% on average."}, "notes": ["The onsets share the error of HSE06's gap. In our tests on 44 magnetic insulators of 3d metals, HSE06 missed the measured gap, mostly an edge of absorption, by 0.7 eV on average, and was usually too wide.", "The remaining notes are on the crystal's structure and ground state.", "In our tests on oxides, the gap in r²SCAN with a U missed measured ones by 0.5 eV on average, and was about as often too wide as too narrow.", "r²SCAN+U can choose the wrong magnetic order, or give one to a crystal that really has none."], "caution": "Some of these results are doubtful; see the notes after them.", "structure": {"cell": {"a": 7.44, "b": 6.25, "c": 10.416, "beta": 97.62}, "sites": [["Sr", "2e", 0.3401, 0.25, 0.8025], ["Mn", "2a", 0, 0, 0], ["Mn", "2e", 0.3182, 0.25, 0.2171], ["Mn", "2e", 0.7718, 0.25, 0.4293], ["P", "2e", 0.223, 0.25, 0.485], ["P", "2e", 0.6772, 0.25, 0.1068], ["P", "2e", 0.7745, 0.25, 0.7499], ["O", "2e", 0.0453, 0.25, 0.396], ["O", "2e", 0.1074, 0.25, 0.0884], ["O", "2e", 0.3826, 0.25, 0.404], ["O", "2e", 0.4841, 0.25, 0.0409], ["O", "2e", 0.6551, 0.25, 0.253], ["O", "2e", 0.8188, 0.25, 0.6118], ["O", "2e", 0.9507, 0.25, 0.844], ["O", "4f", 0.218, 0.5491, 0.9233], ["O", "4f", 0.2465, 0.058, 0.5815], ["O", "4f", 0.345, 0.5571, 0.2212]], "relaxed_in": "r²SCAN+U (U = 1.7 eV on Mn)", "starting_structure": "a guess, made by putting other elements into a known structure and scaling its cell"}, "values": {"refractive_index_at_long_wavelengths": 1.86, "electronic_permittivity": 3.45, "refractive_index_at_589_nm": 1.94, "refractive_index_at_589_nm_by_polarisation": {"at 22° from a": 1.78, "at 29° from c": 2.01, "along b": 2.01}, "birefringence_at_long_wavelengths": 0.176, "birefringence_at_589_nm": 0.232, "abbe_number": null, "onset_of_direct_absorption_at_1_per_μm_eV": 2.73, "onset_above_band_gap_eV": 0.31, "onset_of_direct_absorption_at_10_per_μm_eV": 3.45, "direct_absorption_at_589_nm_per_μm": 0, "efficiency_of_an_ideal_solar_cell_0.5_μm_thick_by_direct_absorption_percent": 7.4}, "ground_state": {"method": "r²SCAN+U", "program": "dft", "energy_above_hull_meV_per_atom": 5, "magnetic_order": "antiferromagnetic"}, "notes_on_the_results": {"notes": ["Every transition is moved up by 1.49 eV, which makes the least direct gap 2.47 eV, as in HSE06. The band gap in HSE06 is 2.42 eV, and without phonons nothing is absorbed between the two.", "The transition across r²SCAN+U's least direct gap is forbidden or nearly so: its Kane energy 2|p|²/m is under 0.01 eV. The first transition at that point whose mean Kane energy is 1 eV or more lies 2.69 eV higher.", "Some polarisation reaches 1 per μm at 2.68 eV, and at 3.02 eV all of them do, a spread of 0.34 eV. The first polarisation lies along b and the last at 24° from a, 90° apart.", "Up to 9 eV, the mean ε₂, smoothed by 0.1 eV, has peaks of 1.1 at 3.5 eV, 1.4 at 5.2 eV, 2.1 at 6.7 eV and 1.7 at 8.2 eV.", "The mean index rises by 0.0977 from 656 to 486 nm, for an Abbe number of 9.6, which doesn't count, since the crystal absorbs at or near those wavelengths.", "The mean indices, the absorption, its onsets and the efficiency are from n and k averaged over the three principal polarisations, whose permittivities are the eigenvalues of the complex tensor. The electronic permittivity is the mean of those eigenvalues in the static limit, and so needn't be the mean index squared.", "Sunlight (AM1.5G) offers 7.2 mA/cm² above the band gap of 2.42 eV, of which a film 500 nm thick on a mirror, with no reflection at its front, absorbs 3.8. With only the radiative loss of a perfect absorber with that gap, a film's efficiency would be 7.4%. That is as uncertain as the absorption near the edge.", "The shift exceeds the gap that it corrects, so the strength of the absorption near the edge is uncertain. Where that absorption is strong, the index is uncertain too, even at long wavelengths. In a magnet one shift for all transitions is crude, and those within an ion's own shell, which colour many such crystals, are missing."]}, "run_times": {"this_property": ["HSE06 single point with band energies (80 atoms, 9 k-points, bands at 2 k-points, spin-polarised): 91 s on 32 vCPUs (AMD EPYC).", "r²SCAN+U single point with independent-particle optics (80 atoms, 40 k-points, 20-point k-mesh for the optics, 592 bands, k·p interpolation between the k-points, spin-polarised): 3.2 min on 16 vCPUs (AMD EPYC).", "r²SCAN+U single point with independent-particle optics (80 atoms, 40 k-points, 1 k-point for the optics, 178 empty bands, spin-polarised): 3.7 min on 16 vCPUs (AMD EPYC).", "Together these used 2.6 vCPU-hours."]}}